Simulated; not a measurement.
{"material": "amorphous Ta₆₁Ti₃₉ oxide", "family": "optical oxide films and glasses", "design": {"base": "Ti", "second": "Ta", "second_percent": 61, "third": null, "third_percent": 0, "fourth": null, "fourth_percent": 0}, "nominal_atomic_percent": {"O": 69.74, "Ta": 18.46, "Ti": 11.8}, "method": "One cell of this glass, which learned potentials quenched from the melt and DFT then relaxed. One cell's values scatter about the glass's. Springs kept the hot anions from pairing. So fast a quench leaves more disorder than a real glass has, and the composition may really crystallise or unmix. VASP then calculated the cells in r²SCAN+rVV10 at one k-point, without spin. A cell counts as relaxed if no force is over 0.15 eV/Å. A learned potential proposes how the ions follow a strain or a field, and directions in which it slides are pinned. That can leave one cell's modulus a fifth too high. The moduli are Voigt's averages, an upper bound. Neighbours are counted within 1.32 times the cation's usual distance to its three nearest anions, and their means are over the cations. The mean bond length averages each kind of bond's median. The formation energy is from the elements' crystals and molecules, whose runs had their own cutoff and k-meshes, with no correction. The electrons' responses are plain r²SCAN's. The spectrum is of independent electrons on a finer mesh, with the empty bands raised by HSE06's shift. Tauc's line is fitted where α is 30,000 to 200,000 per cm, and no gap is given where it ends well below the cells' lowest transitions. The index is at 633 nm, from ε∞ in a finite field, with that spectrum's dispersion.", "check_against_measurements": {"summary": "Against measurements on dense films and bulk glasses of oxides and oxynitrides, this method's mean error, and its root-mean-square error in a change, were: density 1% low and 5% (45 cases); Young's modulus 18% low and 21% (29 cases); index 1% high and 3% (34 cases); dielectric constant κ 3% low and 37% (76 cases); Tauc gap 13% low and 23% (31 cases, and 1 with no value). Over amorphous materials of all sorts, they were 1% high and 2% for 50 bond lengths, and 1% high and 13% for 53 coordination numbers. No formation energy or thermal conductivity was compared.", "properties": {"density": {"bar": "met", "least_change_taken_as_resolved": "12%"}, "Young's modulus": {"bar": "missed, with an error in a change of 21% (23% among films), against a bar of 11% and 64% for predicting no change", "least_change_taken_as_resolved": "26%"}, "refractive index": {"bar": "missed, with an error in a change of 4.1% among films, against a bar of 3.5% and 19% for predicting no change", "least_change_taken_as_resolved": "7%"}, "dielectric constant κ": {"bar": "missed, with an error in a change of 37% (45% among films), against a bar of 15% and 90% for predicting no change", "least_change_taken_as_resolved": "57%"}, "Tauc gap": {"bar": "missed, with an error in a change of 23%, against a bar of 9% and 39% for predicting no change", "least_change_taken_as_resolved": "26%"}, "mean bond length": {"bar": "missed, with an error in a change of 2.7% among films, against a bar of 2% and 22% for predicting no change", "least_change_taken_as_resolved": "4%"}, "mean coordination number": {"bar": "missed, with an error in a change of 13% (15% among films), against a bar of 10% and 69% for predicting no change", "least_change_taken_as_resolved": "17%"}}}, "atoms_in_the_cell": {"O": 67, "Ta": 18, "Ti": 11}, "density_g_per_cm3": 6.483, "youngs_modulus_gpa": 85.584, "mean_coordination": 5.552, "mean_bond_length_angstrom": 1.931, "formation_energy_ev_per_atom": -3.094, "static_dielectric_constant": 22.75, "refractive_index": 2.212, "tauc_gap_ev": 4.241, "bulk_modulus_gpa": 78.615, "shear_modulus_gpa": 32.454, "electronic_dielectric_constant": 4.66, "hse06_gap_between_levels_at_gamma_ev": 4.096, "failures": [], "structure_from_the_learned_potential": {"cubic_cell_side_angstrom": 10.802, "positions_angstrom": {"O": [[5.58, 1.476, 1.763], [5.078, 6.68, 8.303], [4.805, 10.029, 0.144], [9.832, 2.873, 0.181], [1.719, 4.062, 7.575], [7.758, 7.692, 8.497], [1.231, 6.491, 6.372], [8.02, 3.193, 4.639], [8.277, 1.316, 2.968], [9.446, 8.342, 2.562], [1.199, 2.112, 9.672], [8.1, 9.324, 4.497], [0.16, 5.811, 1.25], [2.268, 10.054, 4.863], [0.446, 4.976, 9.59], [3.055, 2.472, 5.808], [2.396, 7.425, 8.816], [7.162, 9.392, 10.244], [9.547, 9.568, 7.062], [7.538, 6.413, 3.597], [4.235, 4.846, 6.557], [6.666, 4.106, 2.796], [3.501, 2.434, 0.099], [4.814, 5.691, 4.282], [6.032, 1.161, 9.445], [9.976, 3.363, 2.927], [1.924, 4.505, 4.689], [0.924, 1.243, 1.663], [0.006, 8.099, 4.793], [9.025, 7.116, 6.128], [10.051, 8.09, 0.085], [10.268, 0.028, 3.685], [10.539, 10.776, 9.412], [10.298, 3.266, 5.66], [9.062, 4.35, 7.601], [1.083, 9.378, 2.31], [4.943, 5.415, 1.102], [8.931, 1.842, 8.233], [2.485, 10.518, 10.628], [9.041, 1.12, 5.873], [3.608, 7.707, 6.098], [1.593, 6.878, 3.074], [7.123, 7.237, 0.839], [6.92, 5.661, 6.682], [8.49, 4.974, 1.442], [5.205, 7.794, 2.495], [0.984, 1.749, 4.34], [0.837, 1.314, 7.047], [4.65, 7.67, 10.58], [3.934, 2.45, 8.261], [10.474, 6.924, 8.173], [1.383, 9.313, 7.265], [5.85, 4.346, 9.476], [4.701, 10.327, 5.901], [3.238, 0.481, 2.493], [6.854, 10.258, 7.501], [6.126, 8.082, 5.701], [6.41, 0.686, 4.564], [6.948, 9.822, 2.104], [4.775, 2.909, 3.992], [2.053, 7.857, 0.468], [4.093, 9.615, 8.383], [8.699, 5.848, 9.798], [3.044, 5.009, 9.614], [9.44, 10.791, 0.914], [9.916, 5.81, 4.034], [6.657, 2.782, 7.044]], "Ta": [[10.092, 0.498, 7.682], [8.755, 10.244, 2.522], [8.346, 7.786, 10.311], [6.316, 2.133, 3.327], [3.146, 8.878, 10.064], [3.16, 9.43, 6.432], [10.767, 8.181, 6.674], [6.563, 9.923, 5.682], [10.787, 1.246, 0.104], [1.54, 0.08, 3.283], [5.783, 6.004, 2.751], [5.189, 6.481, 6.458], [9.831, 1.921, 4.229], [9.904, 4.795, 0.155], [8.471, 6.127, 7.642], [4.708, 5.748, 10.033], [1.427, 5.881, 8.275], [8.583, 4.585, 3.275]], "Ti": [[5.929, 10.236, 9.103], [5.934, 8.727, 1.096], [8.949, 7.678, 4.19], [5.682, 2.74, 8.536], [0.666, 7.696, 1.556], [0.94, 6.086, 4.46], [2.651, 3.066, 9.376], [1.306, 2.851, 6.118], [8.471, 2.85, 6.696], [3.69, 3.945, 5.042], [3.944, 0.864, 0.895]]}}, "structure_relaxed_by_dft": {"cubic_cell_side_angstrom": 10.754, "positions_angstrom": {"O": [[5.798, 1.646, 1.842], [5.21, 6.763, 8.527], [4.477, 10.072, 0.223], [10.044, 2.747, 0.081], [1.711, 4.014, 7.507], [7.945, 7.731, 8.383], [1.284, 6.469, 6.288], [7.978, 3.199, 4.547], [8.253, 1.231, 2.957], [9.53, 8.305, 2.557], [1.33, 2.071, 9.455], [8.04, 9.287, 4.373], [0.145, 5.663, 1.252], [2.362, 10.08, 4.82], [0.496, 4.971, 9.515], [3.131, 2.498, 5.852], [2.422, 7.489, 8.611], [6.711, 9.072, 10.116], [9.397, 9.486, 6.796], [7.528, 6.459, 3.47], [4.059, 5.04, 6.733], [6.627, 4.202, 2.784], [3.544, 2.498, 0.136], [4.87, 5.742, 4.462], [5.93, 1.188, 9.685], [9.91, 3.315, 2.822], [1.987, 4.483, 4.668], [1.018, 1.208, 1.636], [0.076, 8.02, 4.718], [9.008, 7.03, 6.015], [9.621, 7.897, 0.173], [10.312, 10.754, 3.571], [10.332, 10.625, 9.225], [10.286, 3.208, 5.556], [9.2, 4.334, 7.437], [1.267, 9.239, 2.282], [4.57, 5.343, 1.369], [8.996, 1.835, 8.11], [1.844, 10.387, 10.378], [8.987, 1.094, 5.757], [3.671, 7.791, 6.145], [1.633, 6.779, 2.976], [6.526, 6.861, 0.612], [6.866, 5.593, 6.748], [8.425, 4.923, 1.29], [5.131, 7.833, 2.604], [1.064, 1.749, 4.27], [0.895, 1.235, 6.933], [4.195, 7.668, 10.748], [4.048, 2.516, 8.257], [10.492, 6.852, 8.088], [1.29, 9.36, 7.173], [5.836, 4.331, 9.687], [4.816, 10.24, 5.946], [3.369, 0.559, 2.458], [6.837, 10.36, 7.634], [6.248, 8.089, 5.906], [6.446, 0.736, 4.68], [6.992, 9.616, 1.837], [4.876, 3.018, 4.166], [1.576, 7.774, 0.197], [3.949, 9.732, 8.406], [8.57, 5.647, 9.635], [3.098, 5.093, 9.556], [9.547, 10.729, 0.869], [9.903, 5.777, 3.925], [6.703, 2.819, 7.168]], "Ta": [[10.065, 0.406, 7.488], [8.735, 10.18, 2.411], [8.015, 7.494, 10.237], [6.409, 2.228, 3.541], [2.818, 8.861, 9.968], [3.169, 9.516, 6.425], [10.733, 8.117, 6.594], [6.7, 9.921, 5.797], [0.279, 1.003, 10.709], [1.626, 0.055, 3.164], [5.665, 6.008, 2.822], [5.192, 6.567, 6.665], [9.865, 1.885, 4.119], [9.92, 4.626, 0.072], [8.497, 6.052, 7.573], [4.732, 5.783, 10.261], [1.51, 5.835, 8.176], [8.555, 4.612, 3.123]], "Ti": [[5.73, 10.253, 9.098], [5.619, 8.679, 1.063], [8.899, 7.645, 4.157], [5.761, 2.765, 8.693], [0.506, 7.569, 1.576], [0.965, 6.049, 4.383], [2.728, 3.119, 9.34], [1.34, 2.779, 6.038], [8.493, 2.827, 6.656], [3.718, 4.042, 5.19], [4.284, 1.098, 1.023]]}}, "run_times": ["melt and quench on the learned potential PET-MAD-S 1.6, 6 runs (96 to 99 atoms): 4,000 to 5,630 s each on 4 vCPUs (Intel Xeon).", "r²SCAN+rVV10 relaxation in VASP, 6 runs (96 to 99 atoms): 530 to 2,783 s each on 16 vCPUs (AMD EPYC).", "r²SCAN response to a field in VASP, 4 runs (96 to 99 atoms): 1,227 to 3,271 s each on 16 vCPUs (AMD EPYC, Intel Xeon).", "r²SCAN+rVV10 force constants in VASP, 4 runs (96 to 99 atoms): 537 to 1,037 s each on 16 vCPUs (AMD EPYC, Intel Xeon).", "r²SCAN+rVV10 elastic constants in VASP, 6 runs (96 to 99 atoms): 949 to 2,565 s each on 16 vCPUs (AMD EPYC, Intel Xeon).", "HSE06 levels in VASP, 4 runs (96 to 99 atoms): 167 to 319 s each on 16 vCPUs (AMD EPYC, Intel Xeon).", "r²SCAN optical spectrum in VASP, 4 runs (96 to 99 atoms): 549 to 1,067 s each on 16 vCPUs (AMD EPYC)."]}